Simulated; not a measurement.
{"formula": "PbHg2O4", "space_group": "C2/m", "property": "refractive index and optical absorption", "method": {"name": "r²SCAN by independent particles, moved to HSE06's gap, without excitons, local fields, phonons or spin–orbit coupling", "program": "dft", "known_error": "In our tests on 54 crystals with direct gaps over 1.2 eV, it missed the refractive index measured below the gap by 3% on average, while Abbe numbers were about a quarter too high, and absorption near the edge was often only half the measured."}, "notes": ["If p, d or f levels of Pb and Hg form a band edge, spin–orbit coupling mixes them, which can brighten a weak or forbidden transition, though not one that parity forbids, and can shrink the spread between polarisations."], "caution": "The crystal's structure or ground state is in some doubt; see the notes after the results.", "values": {"refractive_index_at_long_wavelengths": 2.49, "electronic_permittivity": 6.22, "refractive_index_at_589_nm": 2.59, "refractive_index_at_589_nm_by_polarisation": {"along b": 2.46, "nearly perpendicular to the ab plane": 2.55, "at 9° from a": 2.77}, "birefringence_at_long_wavelengths": 0.206, "birefringence_at_589_nm": 0.309, "abbe_number": null, "onset_of_direct_absorption_at_1_per_μm_eV": 1.46, "onset_above_band_gap_eV": 0.53, "onset_of_direct_absorption_at_10_per_μm_eV": 2.64, "direct_absorption_at_589_nm_per_μm": 7.5, "efficiency_of_an_ideal_solar_cell_0.5_μm_thick_by_direct_absorption_percent": 17.7}, "structure": {"cell": {"a": 12.587, "b": 3.497, "c": 5.396, "beta": 112.52}, "sites": [["Pb", "2a", 0, 0, 0], ["Hg", "4i", 0.3067, 0, 0.2897], ["O", "4i", 0.1546, 0, 0.3459], ["O", "4i", 0.4436, 0, 0.179]], "relaxed_in": "r²SCAN", "starting_structure": "a calculated one from the Alexandria database"}, "ground_state": {"method": "r²SCAN", "program": "dft", "energy_above_hull_meV_per_atom": 27, "magnetic_order": "none"}, "notes_on_the_results": {"notes": ["Every transition is moved up by 0.69 eV, which makes the least direct gap 1.46 eV, as in HSE06. The band gap in HSE06 is 0.93 eV, and without phonons nothing is absorbed between the two.", "The transition across r²SCAN's least direct gap, at Γ, is forbidden or nearly so: its Kane energy 2|p|²/m is under 0.01 eV. The first transition at that point whose mean Kane energy is 1 eV or more lies 1.17 eV higher.", "Some polarisation reaches 1 per μm at 1.46 eV, and at 1.57 eV all of them do, a spread of 0.11 eV. The first polarisation lies at 49° from c and the last at 24° from a, 87° apart.", "Up to 8 eV, the mean ε₂, smoothed by 0.1 eV, has peaks of 5.6 at 5.8 eV and 6.1 at 6.8 eV.", "Light of 589 nm lies above the direct gap, so the index there is the real part of a complex one, which we haven't tested and which can change fast with the wavelength. The mean index doesn't rise from 656 nm to 486, where it is 2.63 and 2.60, so it has no Abbe number.", "Sunlight (AM1.5G) offers 51.6 mA/cm² above the band gap of 0.93 eV, of which a film 500 nm thick on a mirror, with no reflection at its front, absorbs 30.3 by direct transitions. With only the radiative loss of a perfect absorber with that gap, a film's efficiency would be 17.7%. With so indirect a gap a real film also absorbs with a phonon's help, as silicon does, and could be far more efficient.", "The onsets share the error of HSE06's gap. In our tests on 27 semiconductors to which it gave under 1 eV, HSE06 missed the measured gap by 0.2 eV on average.", "The remaining notes are on the crystal's structure and ground state.", "Learned potentials relaxed some other structures of this formula and put them higher, and DFT didn't calculate them, so one may still be lower.", "In r²SCAN, a gap as narrow as this crystal's is often half the real one, or less."]}, "run_times": {"this_property": ["HSE06 single point with band energies (7 atoms, 135 k-points, bands at 8 k-points): 16 s on 16 vCPUs (AMD EPYC).", "r²SCAN single point with independent-particle optics (7 atoms, 320 k-points, 80-point k-mesh for the optics, 63 bands, k·p interpolation between the k-points): 67 s on 4 vCPUs (Intel Xeon).", "r²SCAN single point with independent-particle optics (7 atoms, 320 k-points, 1 k-point for the optics, 10 empty bands): 18 s on 4 vCPUs (Intel Xeon).", "Together these used 9.9 vCPU-minutes."]}}